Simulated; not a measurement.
{"formula": "Rb4LiNp3O12", "space_group": "I4/mmm", "property": "electric field gradients and quadrupole couplings", "method": {"name": "r²SCAN+U (U = 1 eV on Np)", "program": "dft", "known_error": "In our tests on 74 crystals, none a known magnet or with a U, 83 quadrupole couplings lay typically 10% from the measured ones, but small ones can be far off, and in four salts with nearly degenerate d orbitals Fe's Mössbauer splittings were mostly 1.6 to 3 times too large."}, "notes": ["The gradients are for atoms at rest. Vzz is the tensor's principal value of largest size. A coupling is the size of eQVzz/h, for the isotope's tabulated quadrupole moment Q (Stone, IAEA, INDC(NDS)-0833, 2021). A site's number counts its element's sites in the structure's order.", "Spin–orbit coupling is left out, which can move the gradients at and beside Np. In our tests it moved some heavy elements' by next to nothing, and Bi's in Bi₂Se₃ by over half.", "The gradients are those of the magnetic state, whose order, uneven filling of the orbitals or slight distortion can give a site a gradient or an asymmetry that the structure's symmetry forbids. Where it makes a site's atoms differ, the largest is given. An NQR line leaves out the hyperfine field of that order, which would split it.", "The remaining notes are on the crystal's structure and ground state.", "The ground state's moments on neptunium are the spins alone, without the orbital moments that spin–orbit coupling brings. The real moments on neptunium, and their order, may be quite different, or they may vanish.", "With spin–orbit coupling a gap in r²SCAN+U is usually too narrow, so it needn't be nearer the real one than the gap without.", "r²SCAN+U can choose the wrong magnetic order, or give one to a crystal that really has none.", "With a U, an order of the f orbitals can distort a crystal far more than it really does."], "caution": "The crystal's structure or ground state is in some doubt; see the notes after the results.", "values": {"sites": {"Rb": {"Vzz_1e21_V_per_m2": 1.42, "asymmetry": 0.01, "isotope": "87Rb", "quadrupole_coupling_size_MHz": 4.58, "highest_NQR_line_MHz": 2.29}, "Li": {"Vzz_1e21_V_per_m2": 0.014, "asymmetry": 0.0, "Vzz_axis": "along c (towards a neighbouring O)", "isotope": "7Li", "quadrupole_coupling_size_MHz": 0.013, "highest_NQR_line_MHz": 0.007}, "Np1": {"Vzz_1e21_V_per_m2": null}, "Np2": {"Vzz_1e21_V_per_m2": null}, "O1": {"Vzz_1e21_V_per_m2": 3.85, "asymmetry": 0.0, "isotope": "17O", "quadrupole_coupling_size_MHz": 2.38, "highest_NQR_line_MHz": 0.715}, "O2": {"Vzz_1e21_V_per_m2": 4.83, "asymmetry": 0.0, "isotope": "17O", "quadrupole_coupling_size_MHz": 2.99, "highest_NQR_line_MHz": 0.897}, "O3": {"Vzz_1e21_V_per_m2": 4.08, "asymmetry": 0.16, "isotope": "17O", "quadrupole_coupling_size_MHz": 2.53, "highest_NQR_line_MHz": 0.755}, "O4": {"Vzz_1e21_V_per_m2": 4.24, "asymmetry": 0.04, "isotope": "17O", "quadrupole_coupling_size_MHz": 2.63, "highest_NQR_line_MHz": 0.788}}}, "structure": {"cell": {"a": 8.621, "c": 8.605}, "sites": [["Rb", "8f", 0.25, 0.25, 0.25], ["Li", "2a", 0, 0, 0], ["Np", "2b", 0, 0, 0.5], ["Np", "4c", 0, 0.5, 0], ["O", "4d", 0, 0.5, 0.25], ["O", "4e", 0, 0, 0.282], ["O", "8i", 0.2825, 0, 0], ["O", "8j", 0.2574, 0.5, 0]], "relaxed_in": "r²SCAN+U (U = 1 eV on Np)", "starting_structure": "a calculated one from the Alexandria database"}, "ground_state": {"method": "r²SCAN+U", "program": "dft", "energy_above_hull_meV_per_atom": 13, "magnetic_order": "antiferromagnetic"}, "notes_on_the_results": {"notes": ["In 10²¹ V/m², Vzz comes out as +80.8 (asymmetry 0.00) at Np1 and +59.9 (asymmetry 0.23) at Np2. That isn't given as a value, since the f shell may be partly filled, and this calculation can't be relied on for which of its orbitals are filled.", "The remaining notes are on the crystal's structure and ground state.", "The crystal's relaxation began in space group Im-3m with 20 atoms in the primitive cell, and didn't keep that symmetry.", "The electrons with a U may settle in several states, and this is the lowest that a search found in this cell."]}, "run_times": {"this_property": ["r²SCAN+U single point with electric field gradients (20 atoms, 5×5×5 k-mesh, spin-polarised): 55 s on 16 vCPUs (Intel Xeon)."]}}